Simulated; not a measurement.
{"formula": "La5RhAg4", "space_group": "P4/mmm", "property": "optical response and colour of a metal", "method": {"name": "r²SCAN", "program": "dft", "known_error": "In our tests on 21 metals, its reflectance near 633 nm missed the measured one by 4 percentage points in the median, but by 19 to 28 in copper, TiN and AuAl₂, and in an earlier test by 38 in VN."}, "notes": ["The spectrum is that of independent particles, without local fields or spin–orbit coupling. The free electrons' damping isn't calculated, but taken as 0.1 eV. The transitions between bands are smeared by 0.1 eV, and their lifetimes, which would smooth peaks and dips, are left out.", "A reflectance is a flat surface's at normal incidence, and the colour is that of its mirror reflection in daylight. They and ε are means over polarisations. The film is free-standing and has that mean ε, and the sunlight is AM1.5G. The sphere is far smaller than the wavelength, and a value for a range is a mean over photon energy. The dip is the lowest clear local minimum from 390 to 750 nm, and its place is only rough.", "r²SCAN puts the filled d bands of Ag too high, so any transitions from them begin too low, in a true metal by some tenths of an eV. r²SCAN misplaces the f levels of La, so the transitions from or to them are unreliable.", "The lowest plasmon is taken as the first energy at which ε₁ rises through zero with an ε₂ under 2, or under 5 if that zero is sharp. The strongest peak of energy loss can lie far higher. Over 8 eV ε₁ often grazes zero, so the plasmon can be many eV wide, and another zero could have counted. Its energy hasn't been tested against measurement."], "structure": {"cell": {"a": 3.725, "c": 19.232}, "sites": [["La", "1a", 0, 0, 0], ["La", "2g", 0, 0, 0.2049], ["La", "2g", 0, 0, 0.4132], ["Rh", "1d", 0.5, 0.5, 0.5], ["Ag", "2h", 0.5, 0.5, 0.1028], ["Ag", "2h", 0.5, 0.5, 0.3061]], "relaxed_in": "r²SCAN", "starting_structure": "a calculated one from the Alexandria database"}, "values": {"unscreened_plasma_energy_of_free_electrons_eV": 3.94, "least_unscreened_plasma_energy_over_polarisations_eV": 3.57, "polarisation_of_plasmon_and_onset": "across c", "lowest_plasmon_eV": 10.74, "interband_onset_eV": null, "reflectance_percent": {"450 nm": 46, "550 nm": 53, "633 nm": 46, "650 nm": 46}, "permittivity_at_633_nm": {"ε1": 0.78, "ε2": 13}, "dip_in_reflectance": {"wavelength_nm": 650, "reflectance_percent": 46}, "interband_ε2": {"0.5 eV": 79, "0.75 eV": 37, "1 eV": 21, "1.25 eV": 14, "1.5 eV": 13, "2 eV": 14, "3 eV": 9.4, "5 eV": 5.8}, "colour_CIELAB": {"L*": 76, "a*": -6, "b*": 4, "C*": 7}, "sunlight_absorbed_by_an_opaque_piece_percent": 42, "daylight_through_a_10_nm_film_percent": 30, "width_of_hyperbolic_range_eV": 0.0, "absorption_of_a_small_sphere_in_water_um2_per_um3": {"400 to 700 nm": 22, "700 to 1350 nm": 8.4}, "mean_interband_ε2_from_800_to_2500_nm": 28}, "ground_state": {"method": "r²SCAN", "program": "dft", "energy_above_hull_meV_per_atom": 41, "magnetic_order": "none"}, "notes_on_the_results": {"notes": ["The free electrons' plasma energy is 3.94 eV (4.1 across c and 3.6 along c). The plasmon is given for light polarised across c, where the crystal conducts best. That polarisation's ε₁ first rises through zero at 1.92 eV, but with an ε₂ of 12 that is too damped to count as a plasmon. The lowest zero that is sharp, or has little loss, is the plasmon at 10.74 eV.", "Up to 8 eV, the mean ε₂ of the transitions between bands has a local peak of 16 at 2.2 eV. For light polarised across c, the ε₂ of the transitions between bands is already over 1 at 0.3 eV, the lowest energy that is looked at, so no onset is given. A clear window, in which it stays under 1 just above the plasmon, is looked for only where the plasmon lies under 5 eV.", "At 633 nm, depending on the polarisation, it reflects 45% across c and 48% along c, a contrast of 3 points.", "The absorption of a small sphere of it in water has no strong, clear peak between 0.5 and 5 eV, but rises to 66 μm² per μm³ by 5 eV. The sphere's plasmon needs ε₁ near −3.5 and a small ε₂.", "From 3.68 eV to 3.96 eV, ε₁ is negative for one polarisation and positive for another, and that is the widest of several such stretches. But to count as hyperbolic it has to be larger in size than ε₂ in both, and no such range is 0.05 eV wide. Within that stretch it comes nearest at 3.72 eV, where ε is −0.36 + 7.6i across c and 0.33 + 7.2i along c."]}, "run_times": {"this_property": ["r²SCAN single point with independent-particle optics (10 atoms, 256 k-points, 128-point k-mesh for the optics, 217 bands, k·p interpolation between the k-points): 2.6 min on 4 vCPUs (AMD EPYC)."]}}